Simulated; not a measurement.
{"reaction": "Sn(iPr)(NMe2)3 + H2O → Sn(NMe2)3(OH) + C3H8", "what": "Exchange of iPr in tris(dimethylamido)(isopropyl)tin with H2O, in the gas", "ligands": {"iPr": "isopropyl", "NMe2": "dimethylamido", "OH": "hydroxo"}, "about": "Each species is calculated as one uncharged molecule in vacuum, in its lowest form found, whatever its form in a real solid, liquid or vapour. Molecules are chosen to fill series, and some have never been made.", "series": ["Exchange of X in Sn(NMe2)3X with H2O, in the gas", "Exchange of iPr in Sn(iPr)(NMe2)3 with a co-reactant, in the gas"], "method": {"program": "The DFT code, in Gaussian basis sets, with all electrons and scalar relativity (X2C).", "structures": "Shapes, conformers and spins were searched with the learned potential OrbMol-v2. The lowest few of each spin were then relaxed in PBE0-D3(BJ), which also gave the harmonic vibrations. That used x2c-TZVPPall on C and H, and the energies' basis on other atoms.", "energies": "Single points on those structures, each with a search for lower electronic states, in x2c-TZVPPall (quadruple zeta from K on) with added diffuse functions, and with no counterpoise correction. Open shells are unrestricted, and so is a singlet where that lowers it. Each species has the spin that is lowest in ωB97M-V, which is the main method. ωB97M(2) is a double hybrid.", "CCSD(T)": "On restricted Hartree–Fock orbitals, in x2c-TZVPPall, plus MP2's change on going to x2c-QZVPPall with added diffuse functions. Hf to Hg instead have cc-pwCVTZ-PP and cc-pwCVQZ-PP, with core potentials. The valence is correlated, with any shells just under it, and the rest is frozen. It isn't extrapolated to a complete basis.", "thermal_terms": "An ideal gas at 1 bar, of rigid rotors with PBE0-D3(BJ)'s unscaled harmonic vibrations. The entropy of modes under about 100 cm⁻¹ is damped by Grimme's formula. Only one conformer counts, so entropies and free energies of floppy molecules are rough. All the methods share these terms, and the spin–orbit shift.", "charges_and_bond_orders": "Intrinsic charges and spin populations come from the DFT code's own form of intrinsic atomic orbitals, and bond orders are Wiberg–Mayer indices in similar orbitals.", "spin_orbit_coupling": "Its shift is that of self-consistent two-component PBE0, in a triple-zeta basis with spin–orbit core potentials on heavy atoms. A light degenerate radical has its first-order lowering instead, and a free F, Cl or Br atom has its hydride's shift plus that lowering (an atom's from the DFT code's built-in PBE atom)."}, "check_against_measurements": "This reaction counts as unchecked, as the check had too few cases like it. On 30 measured exchange enthalpies (nearly all the mean, per ligand, of replacing all of a centre's halides, methyls or hydrides with HF or water), ωB97M-V is off by a mean of 5 kJ/mol (11%), and passes the marks that were set beforehand.", "check_of_the_search": "Of 139 random reactions that were searched again, with 2.5 times the effort and other random starts, 0 of 263 species and 2 of 32 saddles came out over 4 kJ/mol lower. The largest fall in a barrier was 41 kJ/mol (13%). The reaction enthalpies moved by a mean of 0.1 kJ/mol (0.04%). That leaves out 1 whose repeat hadn't ended.", "products_less_reactants": {"enthalpy_at_298_K_kJ_per_mol": {"ωB97M-V": -44.8, "PBE0-D3(BJ)": -41.2, "r²SCAN-D4": -53.0, "ωB97M(2)": -47.7, "CCSD(T)": -42.3}, "agreement": "The 5 values agree on its sign. They span 12 kJ/mol, or 26% of ωB97M-V's.", "its_parts_kJ_per_mol": {"ωB97M-V electronic energy": -47.3, "spin–orbit shift": 0.2, "PBE0-D3(BJ) zero-point energy": 5.7, "heating to 298 K": -3.4}, "PBE0-D3(BJ)_entropy_at_298_K_J_per_mol_K": 35, "ωB97M-V_Gibbs_energy_at_1_bar_kJ_per_mol": {"298 K": -55, "500 K": -63, "700 K": -72}, "D3(BJ)_dispersion's_part_of_PBE0's_value_kJ_per_mol": 16.3}, "barrier": {"path": "One step, in the reactant's spin, in which one molecule of the co-reactant binds to the centre, and passes a hydrogen to the leaving ligand's donor atom. No other mechanism was searched, and one may be faster. Any complex of the two reactants isn't calculated here. Where a Lewis acid meets a base such as NH3 or H2O, the barrier from their complex can be higher by 100 kJ/mol or more.", "search": "It's the lowest found in 40 tries with the learned potential OrbMol-v2, refined in PBE0-D3(BJ). Only the potential's own saddle, which lies close by, was followed downhill to both sides.", "check_against_measurements": "This kind of step is unchecked, as the check had no such case. A check on 9 measured activation energies (of β-hydride elimination from alkyls of B, Al and Ga, and of the decay of SiH4, Si2H6 and GeH4) missed its marks, as only 5 gave a saddle in PBE0. With ωB97M-V added for such saddles, 9 of the same cases give one, and ωB97M-V is off by a mean of 10 kJ/mol (6.3%), and most on Si2H6, whose saddle lies under its products. Its changes between like molecules are 83% off, and too few are clear for a verdict.", "from_the_separate_reactants_to_the_saddle_without_tunnelling": {"enthalpy_at_298_K_kJ_per_mol": {"ωB97M-V": 140.8, "PBE0-D3(BJ)": 131.5, "r²SCAN-D4": 114.8, "ωB97M(2)": 142.7, "CCSD(T)": 146.7}, "agreement": "The 5 values agree on its sign. They span 32 kJ/mol, or 23% of ωB97M-V's.", "its_parts_kJ_per_mol": {"ωB97M-V electronic energy": 147.8, "spin–orbit shift": 0.3, "PBE0-D3(BJ) zero-point energy": -2.1, "heating to 298 K": -5.3}, "PBE0-D3(BJ)_entropy_at_298_K_J_per_mol_K": -153, "ωB97M-V_Gibbs_energy_at_1_bar_kJ_per_mol": {"298 K": 186, "500 K": 216, "700 K": 246}, "D3(BJ)_dispersion's_part_of_PBE0's_value_kJ_per_mol": -10.4}, "saddle_in_PBE0-D3(BJ)": {"imaginary_wavenumber_cm⁻¹": 1377, "breaking": [{"bond": "O–H", "length_Å": 1.251, "order": 0.37}, {"bond": "Sn–C", "length_Å": 2.507, "order": 0.3}], "forming": [{"bond": "C–H", "length_Å": 1.37, "order": 0.42}, {"bond": "Sn–O", "length_Å": 2.248, "order": 0.33}], "moving_hydrogen's_intrinsic_charge_e": 0.28, "centre's_intrinsic_charge_e": 1.51, "atoms_Å": "Sn 0.000 0.000 0.000; C -3.200 0.008 -1.333; C -1.763 -0.243 -1.766; C -1.545 -0.011 -3.261; H -3.480 1.051 -1.500; H -3.901 -0.617 -1.897; H -3.351 -0.196 -0.271; H -1.505 -1.288 -1.577; H -1.763 1.024 -3.539; H -2.202 -0.655 -3.855; H -0.516 -0.224 -3.556; C 2.299 -0.612 -1.825; N 1.896 0.172 -0.684; C 2.523 1.465 -0.643; H 2.098 -0.111 -2.787; H 3.378 -0.814 -1.788; H 1.782 -1.573 -1.832; H 2.330 2.078 -1.541; H 2.191 2.033 0.229; H 3.613 1.356 -0.568; C -0.850 2.099 2.090; N -0.470 0.742 1.798; C -0.544 -0.131 2.939; H -0.171 2.548 2.829; H -1.865 2.145 2.511; H -0.830 2.706 1.188; H -0.259 -1.148 2.672; H -1.559 -0.165 3.361; H 0.131 0.203 3.740; C 1.143 -2.680 0.792; N -0.027 -2.033 0.250; C -1.235 -2.737 0.590; H 1.266 -3.680 0.353; H 1.091 -2.817 1.886; H 2.042 -2.103 0.573; H -2.119 -2.238 0.187; H -1.218 -3.754 0.175; H -1.387 -2.838 1.677; O -0.609 1.951 -0.934; H -1.158 0.936 -1.416; H 0.051 2.341 -1.513"}}, "rates": {"method": "Transition-state theory for this one path, with no tunnelling or recrossing, for a free precursor molecule in 100 Pa of the co-reactant. It's capped where the step or its reverse would outrun the collisions of hard spheres 5 Å across. Where the two bind by over about 90 kJ/mol, most of the precursor can be held as their complex, and reacts more slowly than this. It's the forward rate alone, in the high-pressure limit, so a small molecule at a reactor's pressure can be far slower, and a surface far faster. The rates aren't checked against measurements, and an error of 10 kJ/mol changes one 8-fold at 300 °C. The methods share their entropies, whose error can be tenfold too, and isn't in the spread.", "200 °C": {"log10_of_the_rate_per_s": {"ωB97M-V": -13.5, "PBE0-D3(BJ)": -12.4, "r²SCAN-D4": -10.6, "ωB97M(2)": -13.7, "CCSD(T)": -14.1}, "spread_across_methods_in_powers_of_ten": 3.5, "in_ωB97M-V": {"set_by": "the saddle", "ΔH_kJ_per_mol": 141, "log10_of_the_prefactor_of_exp(−ΔH/RT)_per_s": 2.1}}, "300 °C": {"log10_of_the_rate_per_s": {"ωB97M-V": -10.6, "PBE0-D3(BJ)": -9.8, "r²SCAN-D4": -8.2, "ωB97M(2)": -10.8, "CCSD(T)": -11.2}, "spread_across_methods_in_powers_of_ten": 2.9, "in_ωB97M-V": {"set_by": "the saddle", "ΔH_kJ_per_mol": 142, "log10_of_the_prefactor_of_exp(−ΔH/RT)_per_s": 2.3}}, "400 °C": {"log10_of_the_rate_per_s": {"ωB97M-V": -8.6, "PBE0-D3(BJ)": -7.9, "r²SCAN-D4": -6.6, "ωB97M(2)": -8.8, "CCSD(T)": -9.1}, "spread_across_methods_in_powers_of_ten": 2.5, "in_ωB97M-V": {"set_by": "the saddle", "ΔH_kJ_per_mol": 143, "log10_of_the_prefactor_of_exp(−ΔH/RT)_per_s": 2.5}}}, "species": [{"species": "Sn(iPr)(NMe2)3", "name": "tris(dimethylamido)(isopropyl)tin", "formula": "C9H25N3Sn", "spin": "singlet", "starts_relaxed": {"by the learned potential": 32, "by DFT, until clearly higher": 2}, "in_PBE0-D3(BJ)": {"bonds_to_the_centre": [{"ligand": "iPr", "count": 1, "distances_Å": {"Sn–C": 2.159}, "bond_order": 0.81, "relaxed_force_constant_N_per_m": 196, "ligand's_intrinsic_charge_e": -0.23}, {"ligand": "NMe2", "count": 1, "distances_Å": {"Sn–N": 2.021}, "bond_order": 0.8, "relaxed_force_constant_N_per_m": 266, "ligand's_intrinsic_charge_e": -0.38}, {"ligand": "NMe2", "count": 2, "distances_Å": {"Sn–N": 2.033}, "bond_order": 0.77, "relaxed_force_constant_N_per_m": 247, "ligand's_intrinsic_charge_e": -0.38}], "angles_degrees": {"C–Sn–N": [110, 117], "N–Sn–N": [101, 117]}, "centre's_charge_e": {"intrinsic": 1.37, "Bader": 2.0}, "dipole_moment_D": 1.28, "highest_filled_level_eV": -5.6, "orbital_gap_eV": 5.3, "zero_point_energy_kJ_per_mol": 886.8, "entropy_at_298_K_J_per_mol_K": 611, "strongest_harmonic_infrared_bands_[cm⁻¹,km/mol]": [[988, 321], [1239, 170], [2944, 487], [2952, 215], [2998, 392]], "atoms_Å": "Sn 0.000 0.000 0.000; C -2.275 1.292 -1.538; C -1.793 -0.112 -1.196; C -1.530 -0.939 -2.447; H -1.533 1.830 -2.134; H -3.196 1.249 -2.130; H -2.477 1.892 -0.649; H -2.548 -0.613 -0.584; H -0.764 -0.477 -3.074; H -2.439 -1.019 -3.053; H -1.194 -1.952 -2.214; C 2.369 0.195 -1.846; N 1.615 0.885 -0.833; C 1.657 2.318 -0.971; H 2.040 0.439 -2.870; H 3.434 0.458 -1.783; H 2.287 -0.886 -1.717; H 1.293 2.667 -1.951; H 1.052 2.797 -0.199; H 2.687 2.687 -0.864; C 0.786 1.462 2.502; N -0.319 1.190 1.617; C -1.578 1.118 2.311; H 0.895 0.711 3.302; H 0.656 2.437 2.991; H 1.724 1.495 1.944; H -2.396 0.906 1.617; H -1.807 2.076 2.798; H -1.601 0.346 3.098; C 1.959 -2.010 1.070; N 0.712 -1.869 0.361; C -0.213 -2.934 0.652; H 2.467 -2.939 0.775; H 1.833 -2.045 2.165; H 2.628 -1.179 0.837; H -1.150 -2.800 0.105; H 0.204 -3.903 0.345; H -0.462 -3.017 1.723"}}, {"species": "H2O", "name": "water", "formula": "H2O", "smiles": "O", "spin": "singlet"}, {"species": "Sn(NMe2)3(OH)", "name": "tris(dimethylamido)(hydroxo)tin", "formula": "C6H19N3OSn", "spin": "singlet", "starts_relaxed": {"by the learned potential": 32, "by DFT, until clearly higher": 2}, "in_PBE0-D3(BJ)": {"bonds_to_the_centre": [{"ligand": "NMe2", "count": 2, "distances_Å": {"Sn–N": 2.021}, "bond_order": 0.77, "relaxed_force_constant_N_per_m": 257, "ligand's_intrinsic_charge_e": -0.37}, {"ligand": "NMe2", "count": 1, "distances_Å": {"Sn–N": 2.004}, "bond_order": 0.81, "relaxed_force_constant_N_per_m": 276, "ligand's_intrinsic_charge_e": -0.36}, {"ligand": "OH", "count": 1, "distances_Å": {"Sn–O": 1.973}, "bond_order": 0.71, "relaxed_force_constant_N_per_m": 308, "ligand's_intrinsic_charge_e": -0.49}], "angles_degrees": {"N–Sn–N": [104, 106, 123], "N–Sn–O": [101, 105, 119]}, "centre's_charge_e": {"intrinsic": 1.57, "Bader": 2.24}, "dipole_moment_D": 1.36, "highest_filled_level_eV": -5.89, "orbital_gap_eV": 5.29, "zero_point_energy_kJ_per_mol": 677.6, "entropy_at_298_K_J_per_mol_K": 566, "strongest_harmonic_infrared_bands_[cm⁻¹,km/mol]": [[608, 97], [990, 312], [1235, 134], [2960, 566], [3011, 309]], "atoms_Å": "Sn 0.000 0.000 0.000; C -2.037 1.574 1.538; N -1.412 1.424 0.247; C -2.308 1.713 -0.847; H -2.934 0.946 1.658; H -2.350 2.616 1.691; H -1.339 1.318 2.337; H -3.214 1.087 -0.839; H -1.807 1.567 -1.806; H -2.638 2.759 -0.802; C -1.304 -2.388 -1.212; N -0.427 -1.959 -0.150; C -0.553 -2.752 1.050; H -1.164 -1.772 -2.103; H -1.077 -3.425 -1.492; H -2.371 -2.352 -0.939; H -0.281 -3.795 0.840; H -1.576 -2.759 1.457; H 0.119 -2.383 1.825; C 1.757 -0.448 -2.391; N 0.883 0.490 -1.732; C 1.168 1.866 -2.050; H 1.520 -1.470 -2.093; H 1.641 -0.379 -3.481; H 2.819 -0.268 -2.164; H 0.499 2.536 -1.507; H 2.204 2.151 -1.807; H 1.026 2.051 -3.123; O 1.073 0.042 1.655; H 1.425 0.911 1.849"}}, {"species": "C3H8", "name": "propane", "formula": "C3H8", "smiles": "CCC", "spin": "singlet"}], "run_times": ["search over shapes, conformers and spins, with the learned potential OrbMol-v2, 4 runs (3 to 38 atoms): 13 to 748 s each on 4 vCPUs (AMD EPYC).", "PBE0-D3(BJ) relaxations and vibrations, in the DFT code, 2 runs (30 to 38 atoms): 232 to 469 s each on 16 vCPUs (AMD EPYC).", "single points in four functionals, with PBE0's charges and bond orders, in the DFT code, 3 runs (30 to 41 atoms): 121 to 368 s each on 16 vCPUs (AMD EPYC).", "PBE0-D3(BJ) relaxations and vibrations, in the DFT code, 2 runs (3 to 11 atoms): 7 to 12 s each on 4 vCPUs (AMD EPYC).", "single points in four functionals, with PBE0's charges and bond orders, in the DFT code, 2 runs (3 to 11 atoms): 13 to 34 s each on 4 vCPUs (AMD EPYC).", "PBE0 single points without and with spin–orbit coupling, in the DFT code, 2 runs (38 to 41 atoms): 35 to 36 s each on 16 vCPUs (AMD EPYC).", "CCSD(T) in a triple-zeta basis, and MP2 in a quadruple-zeta one, in the DFT code, 3 runs (30 to 41 atoms): 56 to 113 s each on one H200.", "PBE0 single points without and with spin–orbit coupling, in the DFT code, 2 runs (3 to 11 atoms): 3 to 6 s each on 4 vCPUs (AMD EPYC).", "CCSD(T) in a triple-zeta basis, and MP2 in a quadruple-zeta one, in the DFT code (3 atoms): 3 s on 4 vCPUs (AMD EPYC).", "PBE0 single points without and with spin–orbit coupling, in the DFT code (30 atoms): 14 s on 8 vCPUs (AMD EPYC).", "CCSD(T) in a triple-zeta basis, and MP2 in a quadruple-zeta one, in the DFT code (11 atoms): 12 s on 8 vCPUs (AMD EPYC).", "search for the saddle point, with the learned potential OrbMol-v2 (41 atoms): 2,441 s on 4 vCPUs (AMD EPYC).", "PBE0-D3(BJ) saddle search and vibrations, in the DFT code (41 atoms): 615 s on 16 vCPUs (AMD EPYC)."]}